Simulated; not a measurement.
{"material": "amorphous SiO₂/largely crystalline HfO₂ with an oxide layer of Pa, at 3.6×10¹⁴ cations/cm²", "family": "thinner and thicker dipole layers between amorphous silica and largely crystalline hafnia", "design": {"dopant": "Pa", "codopant": null, "share": 50, "cations": 4}, "added_cations_1e14_per_cm2": {"Pa": 3.63}, "method": "Learned potentials made this structure. NEP89 quenched the two films, and PET-MAD relaxed them, and then, with every mass set to 25 u, melted the middle of the stack at 5000 K, held it at 3200 K for 4.5 ps, cooled it to 1400 K in 9 ps and then to 100 K, and relaxed it. r²SCAN at 500 eV (PAW, Γ point, dipole correction) then relaxed it for up to 12 steps, towards 0.12 eV/Å. Atoms tagged 0 stayed where the potentials put them, and those tagged 2 moved as one body. The undoped stacks' and crystalline oxides' values were calculated beforehand in the DFT code, with the same PAW files. A threshold shift is the vacuum step of a blank, which is the same stack with a layer of HfO₂, less this stack's. The blank's layer has as many cations as this one. What HSE06 adds to the blank is taken from a blank with eight. No cell was tested for whether bonds still join the silica to the hafnia.", "check_against_measurements": "At this dose the method failed its check. With La, Al and Y, mean shifts from the blank were 0.165 V off, where predicting no shift gives 0.166, though the three came out in the measured order. From the stack with no layer, which wasn't the check's zero, they were 0.05 V off. The measured values were interpolated or scaled from other doses, and the other elements and quantities are unchecked at this one. No measured shift was compared for Pa.", "limits": "There is no silicon channel, gate metal or fixed charge, and the layer was put at the interface by hand. The potentials have no explicit long-range electrostatics. PET-MAD's energies favour large dipoles more than r²SCAN's do, so it probably exaggerates differences between layers. The slab's free faces can set its gap. The melt's height is fixed by an assumed volume for each oxide, which the added thickness mostly repeats.", "note": "This is one small glass. Its step scatters from glass to glass by 0.6 to 1.2 V, depending on the layer, so only the mean of many is a prediction. A state's shares are as the DFT code divides it among the atoms, and another division would give other shares.", "zero_of_the_shifts": "The blank only adds HfO₂ to HfO₂, which should shift nothing, yet its vacuum step lies 0.21 ± 0.05 V from that of the stack with no layer, for an unknown cause. So the zero of these shifts is unsure by about that much, and those from the blank were mostly more negative than the measured ones.", "threshold_shift_of_all_cells_V": {"mean": -0.233, "standard_error": 0.067, "cells": 126, "mean_from_the_stack_with_no_layer": -0.027}, "r2SCAN": {"vacuum_step_hafnia_less_silica_eV": -1.217, "slab_gap_eV": 2.969, "highest_filled_state_shares": {"O": 0.95, "Si": 0.0, "Hf": 0.05, "Pa": 0.0}, "lowest_empty_state_shares": {"O": 0.11, "Si": 0.0, "Hf": 0.0, "Pa": 0.89}, "threshold_shift_V": -0.658, "largest_force_left_eV_per_angstrom": 0.111, "dopants": {"Pa": {"effective_coordination_number": 5.07, "oxygen_bond_angstrom": 2.162, "share_of_its_oxygens_on_Si": 0.32, "share_of_its_oxygens_on_Hf": 0.63}}, "Si_O_Si_bridges": 39, "oxygens_on_one_Si": 18, "O_O_bonds": 0}, "structure_from_the_learned_potentials": {"cell_angstrom": [10.5, 10.5, 28.0], "elements": "O Si Si Si O O O Si O O O Si Si O Si O Si Si Si O Si O O Si O O O Si Si O O O O O Si O O Si O O Si O O O O Si O O Si O O O O Si O Si O O O Si Si O O Si O O O O O O O O Hf O O Hf O O O O Hf O O Hf Hf O Hf O O O Hf O Hf O O O O O Hf O Hf O O O Hf O O Hf O O Hf Hf O O Hf O O O O Hf Hf O O O O Hf O Hf O O Hf O O O Hf O O O Hf O Hf O O Hf Pa O O Pa O Pa O O O O Pa O O O", "tags": "11100011111001000110111001011001110001011000001100101011000001110010000121212211121221122211111221212111221211112122221122111122221211222222112111111111111111", "positions_angstrom": [[6.1, 3.522, 11.564], [4.567, 4.025, 11.405], [6.68, 7.038, 9.034], [1.159, 3.825, 5.882], [6.919, 7.622, 5.898], [6.469, 1.469, 6.119], [10.106, 4.267, 9.863], [0.295, 0.534, 12.036], [2.628, 10.166, 16.646], [7.158, 5.994, 12.47], [3.962, 9.458, 11.311], [8.874, 3.632, 6.208], [10.361, 4.846, 8.383], [6.075, 0.84, 15.982], [3.841, 4.795, 5.686], [1.033, 4.197, 7.469], [7.846, 0.888, 6.797], [7.138, 1.337, 9.729], [4.15, 0.071, 9.94], [4.77, 3.497, 5.287], [6.719, 7.504, 11.962], [7.792, 1.328, 11.219], [2.425, 7.368, 11.904], [8.081, 8.376, 6.782], [1.217, 0.791, 8.119], [1.811, 5.978, 14.251], [1.856, 8.238, 7.3], [7.06, 10.056, 16.093], [0.74, 10.292, 9.291], [8.982, 2.022, 6.501], [10.392, 9.069, 8.752], [6.106, 7.606, 10.44], [8.987, 2.802, 17.828], [9.238, 6.745, 14.258], [2.26, 1.358, 7.016], [3.602, 4.779, 7.285], [3.718, 9.927, 8.51], [5.528, 8.821, 18.124], [2.317, 4.683, 5.094], [4.335, 5.449, 12.099], [2.876, 1.65, 12.152], [7.567, 8.204, 8.341], [1.594, 2.268, 5.868], [10.159, 4.002, 5.256], [4.715, 6.122, 5.364], [6.066, 3.047, 6.17], [3.631, 3.036, 12.306], [5.634, 0.665, 9.877], [0.318, 7.854, 7.775], [0.245, 6.421, 8.549], [1.89, 9.338, 9.975], [8.157, 9.908, 6.241], [3.377, 0.52, 13.24], [4.162, 3.597, 8.228], [2.052, 8.84, 19.196], [4.611, 9.618, 12.997], [7.372, 3.883, 5.646], [3.384, 2.216, 7.829], [7.768, 0.681, 8.382], [3.17, 9.232, 7.133], [5.41, 7.195, 6.374], [4.134, 3.951, 9.809], [7.547, 5.776, 9.504], [2.304, 8.835, 11.425], [5.585, 6.609, 7.889], [2.811, 0.039, 6.24], [3.148, 1.174, 10.583], [9.612, 7.793, 6.654], [8.996, 4.578, 7.53], [4.389, 8.449, 6.442], [5.712, 3.369, 7.742], [5.849, 0.136, 13.092], [4.228, 0.101, 22.478], [0.195, 0.682, 17.781], [5.701, 0.102, 21.093], [2.649, 0.192, 18.546], [2.936, 8.858, 22.85], [8.221, 7.1, 20.898], [7.149, 5.748, 16.018], [9.467, 6.3, 17.549], [8.132, 4.578, 17.453], [8.224, 3.601, 20.9], [5.446, 8.058, 12.871], [4.229, 3.601, 22.48], [6.813, 5.354, 21.384], [6.784, 8.627, 19.166], [7.875, 5.062, 14.192], [5.696, 7.102, 21.09], [0.13, 1.851, 22.901], [0.129, 8.852, 22.903], [5.754, 1.833, 17.729], [6.172, 3.748, 17.285], [8.474, 7.42, 18.908], [1.074, 1.216, 14.897], [7.787, 9.521, 14.776], [2.975, 0.102, 20.892], [5.376, 8.85, 22.906], [9.508, 9.035, 19.122], [9.481, 3.601, 22.481], [4.455, 6.005, 15.204], [1.562, 5.356, 21.379], [3.795, 5.08, 18.094], [6.618, 3.463, 14.336], [7.409, 2.884, 9.341], [1.566, 1.853, 21.377], [0.445, 7.104, 21.088], [0.462, 8.671, 14.888], [6.816, 1.851, 21.386], [8.65, 1.698, 14.991], [1.818, 7.019, 16.955], [2.006, 9.971, 14.852], [5.281, 5.686, 16.891], [5.701, 3.602, 21.093], [7.01, 1.544, 19.212], [1.565, 8.854, 21.376], [0.45, 0.103, 21.087], [0.127, 5.353, 22.903], [5.374, 5.353, 22.906], [1.702, 1.85, 19.332], [2.458, 3.613, 18.608], [9.478, 7.102, 22.48], [8.227, 0.095, 20.9], [1.581, 5.386, 19.305], [8.061, 8.376, 12.146], [7.221, 5.692, 18.906], [9.006, 0.442, 18.859], [2.973, 3.604, 20.896], [9.483, 0.099, 22.479], [8.187, 5.354, 22.854], [8.19, 1.854, 22.855], [9.207, 8.774, 13.726], [2.933, 5.358, 22.85], [4.729, 10.179, 18.42], [3.841, 2.12, 18.087], [6.814, 8.852, 21.383], [2.969, 7.111, 20.894], [0.448, 3.604, 21.088], [2.937, 1.854, 22.849], [4.226, 7.103, 22.478], [5.377, 1.851, 22.906], [2.711, 6.945, 18.714], [8.697, 3.696, 12.827], [8.187, 8.851, 22.856], [3.603, 6.629, 13.486], [0.408, 6.248, 15.692], [9.372, 4.405, 15.603], [6.217, 8.769, 16.648], [7.326, 1.778, 13.375], [1.302, 3.684, 16.989], [10.344, 2.197, 16.246], [10.451, 0.56, 10.453], [1.263, 9.687, 12.388], [1.263, 1.804, 12.295], [9.55, 0.208, 12.97], [8.105, 4.186, 10.775], [8.12, 10.438, 17.227], [3.552, 8.781, 14.009], [4.66, 7.438, 18.07]]}, "structure_after_r2SCAN": {"cell_angstrom": [10.5, 10.5, 28.0], "elements": "O Si Si Si O O O Si O O O Si Si O Si O Si Si Si O Si O O Si O O O Si Si O O O O O Si O O Si O O Si O O O O Si O O Si O O O O Si O Si O O O Si Si O O Si O O O O O O O O Hf O O Hf O O O O Hf O O Hf Hf O Hf O O O Hf O Hf O O O O O Hf O Hf O O O Hf O O Hf O O Hf Hf O O Hf O O O O Hf Hf O O O O Hf O Hf O O Hf O O O Hf O O O Hf O Hf O O Hf Pa O O Pa O Pa O O O O Pa O O O", "tags": "11100011111001000110111001011001110001011000001100101011000001110010000121212211121221122211111221212111221211112122221122111122221211222222112111111111111111", "positions_angstrom": [[6.119, 3.575, 11.526], [4.588, 4.09, 11.384], [6.679, 7.044, 9.022], [1.159, 3.825, 5.882], [6.919, 7.622, 5.898], [6.469, 1.469, 6.119], [10.106, 4.255, 9.859], [0.31, 0.627, 11.986], [2.744, 10.352, 16.533], [7.198, 6.062, 12.4], [3.972, 9.507, 11.286], [8.874, 3.632, 6.208], [10.361, 4.846, 8.383], [6.162, 1.045, 15.716], [3.841, 4.795, 5.686], [1.033, 4.197, 7.469], [7.846, 0.888, 6.797], [7.148, 1.361, 9.717], [4.163, 0.104, 9.915], [4.77, 3.497, 5.287], [6.756, 7.572, 11.907], [7.799, 1.43, 11.205], [2.428, 7.43, 11.887], [8.081, 8.376, 6.782], [1.217, 0.791, 8.119], [1.886, 6.043, 14.216], [1.856, 8.238, 7.3], [7.08, 10.22, 15.93], [0.726, 10.302, 9.276], [8.982, 2.022, 6.501], [10.392, 9.069, 8.752], [6.095, 7.647, 10.41], [9.08, 2.946, 17.719], [9.305, 6.862, 14.157], [2.26, 1.358, 7.016], [3.602, 4.779, 7.285], [3.718, 9.927, 8.51], [5.594, 9.05, 17.963], [2.317, 4.683, 5.094], [4.386, 5.527, 12.059], [2.898, 1.731, 12.094], [7.567, 8.204, 8.341], [1.594, 2.268, 5.868], [10.159, 4.002, 5.256], [4.715, 6.122, 5.364], [6.066, 3.047, 6.17], [3.64, 3.119, 12.291], [5.652, 0.684, 9.854], [0.318, 7.854, 7.775], [0.245, 6.421, 8.549], [1.888, 9.394, 9.977], [8.157, 9.908, 6.241], [3.382, 0.598, 13.182], [4.162, 3.597, 8.228], [2.125, 9.107, 19.033], [4.658, 9.689, 12.944], [7.372, 3.883, 5.646], [3.384, 2.216, 7.829], [7.768, 0.681, 8.382], [3.17, 9.232, 7.133], [5.41, 7.195, 6.374], [4.132, 3.985, 9.799], [7.567, 5.802, 9.512], [2.316, 8.9, 11.418], [5.585, 6.609, 7.889], [2.811, 0.039, 6.24], [3.191, 1.238, 10.544], [9.612, 7.793, 6.654], [8.996, 4.578, 7.53], [4.389, 8.449, 6.442], [5.712, 3.369, 7.742], [5.864, 0.244, 13.014], [4.289, 0.379, 22.29], [0.192, 0.885, 17.528], [5.761, 0.38, 20.905], [2.76, 0.452, 18.41], [2.996, 9.137, 22.662], [8.282, 7.379, 20.711], [7.258, 5.89, 15.906], [9.557, 6.474, 17.442], [8.222, 4.75, 17.379], [8.285, 3.88, 20.712], [5.514, 8.149, 12.835], [4.289, 3.88, 22.293], [6.873, 5.633, 21.196], [6.857, 8.872, 18.982], [7.942, 5.156, 14.108], [5.756, 7.381, 20.903], [0.19, 2.13, 22.713], [0.19, 9.131, 22.715], [5.832, 2.021, 17.531], [6.279, 3.941, 17.189], [8.568, 7.685, 18.74], [1.132, 1.316, 14.774], [7.877, 9.685, 14.655], [3.036, 0.381, 20.704], [5.437, 9.129, 22.718], [9.565, 9.3, 18.953], [9.541, 3.88, 22.293], [4.57, 6.181, 15.149], [1.623, 5.634, 21.191], [3.903, 5.318, 17.99], [6.679, 3.564, 14.276], [7.415, 2.907, 9.3], [1.626, 2.132, 21.19], [0.505, 7.383, 20.9], [0.489, 8.754, 14.826], [6.876, 2.13, 21.198], [8.753, 1.837, 14.953], [1.9, 7.289, 16.791], [2.047, 10.084, 14.782], [5.418, 5.914, 16.838], [5.761, 3.881, 20.906], [7.05, 1.829, 19.044], [1.625, 9.132, 21.188], [0.51, 0.382, 20.899], [0.188, 5.632, 22.716], [5.434, 5.631, 22.719], [1.739, 2.108, 19.117], [2.555, 3.875, 18.448], [9.539, 7.381, 22.292], [8.287, 0.374, 20.712], [1.652, 5.646, 19.12], [8.107, 8.445, 12.056], [7.244, 5.962, 18.725], [9.038, 0.732, 18.677], [3.034, 3.882, 20.709], [9.544, 0.378, 22.292], [8.248, 5.633, 22.666], [8.25, 2.132, 22.667], [9.275, 8.877, 13.605], [2.994, 5.636, 22.662], [4.837, 10.434, 18.247], [3.937, 2.359, 17.932], [6.875, 9.131, 21.196], [3.03, 7.39, 20.706], [0.509, 3.883, 20.9], [2.998, 2.133, 22.661], [4.286, 7.382, 22.291], [5.438, 2.13, 22.718], [2.783, 7.212, 18.55], [8.723, 3.745, 12.758], [8.248, 9.13, 22.669], [3.645, 6.706, 13.449], [0.47, 6.441, 15.613], [9.459, 4.545, 15.527], [6.195, 8.952, 16.448], [7.384, 1.842, 13.408], [1.409, 3.969, 16.805], [10.481, 2.445, 16.094], [10.433, 0.594, 10.417], [1.252, 9.762, 12.368], [1.282, 1.899, 12.187], [9.554, 0.343, 12.915], [8.108, 4.185, 10.724], [8.027, 10.612, 17.153], [3.585, 8.862, 13.942], [4.724, 7.68, 17.974]]}, "run_times": ["melt and quench of 2 cells with the learned potential PET-MAD, 64 runs (158 atoms): 2,570 to 5,644 s each on 4 vCPUs (AMD EPYC, Intel Xeon).", "r²SCAN relaxation, 128 runs (158 atoms): 248 to 4,506 s each on 16 vCPUs (AMD EPYC, Intel Xeon).", "HSE06 single point, 4 runs (158 atoms): 393 to 903 s each on 16 vCPUs (AMD EPYC, Intel Xeon)."]}